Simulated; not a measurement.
{"formula": "Sc11Nb3O24", "space_group": "P1", "property": "point defect", "of": {"defect": "Mg on Sc's site", "site": ["Sc", "1a", 0.02, 0.7955, 0.6767]}, "method": {"name": "DD-RSH-CAM supercell at one k-point, with the atoms held where r²SCAN left them after a search in PBEsol, and corrected for its size", "program": "VASP 6.6.1, with our DFT code for the band gap and the permittivities, and pydefect 0.10.1 for the correction", "known_error": "Four deep acceptors' levels were 0.4 to 1.2 eV deeper than measured."}, "notes": ["VASP then ran DD-RSH-CAM on four of the defect's structures and on the perfect cell, with the atoms held. Those are the states that were stable in r²SCAN or might become so, and the hybrid hasn't tested any other charge. The valence-band top is the perfect cell's highest level, moved by r²SCAN's step from its k-point to the true top, and the gap of 5.8 eV is DD-RSH-CAM's by our DFT code. DD-RSH-CAM's share of exact exchange falls from 100% at short range to 21% at long range, which is the inverse of the crystal's electronic permittivity, and is half way between at 0.3 Å. Where a band edge is made of d levels whose shell isn't full, DD-RSH-CAM's gap can be far too wide: by 1 to 3 eV in the monoxides from MnO to NiO (Liu et al., 2020, J. Phys.: Condens. Matter 32, 015502). In our tests it is 0.7 eV too wide in TiO₂, whose shell is empty, and in LiCoO₂, whose cobalt has no moment, it is 6.5 eV where HSE06 gives 4.2.", "This Mg has no valence electron left to give once the defect's charge is −1, so at +1 the further holes are on the host's atoms. Only the nearest neighbours are listed, so longer bonds may be left out.", "The remaining notes are on the crystal's structure and ground state.", "In a wide-gap oxide of Ti, V, Nb, Ta, Mo or W, the gap in r²SCAN is typically 0 to 15% below the measured edge of absorption, by our tests."], "caution": "Some of these results are doubtful; see the notes after them.", "structure": {"cell": {"a": 7.866, "b": 7.887, "c": 7.921, "alpha": 71.33, "beta": 72.25, "gamma": 72.31}, "sites": [["Sc", "1a", 0, 0, 0], ["Sc", "1a", 0.02, 0.7955, 0.6767], ["Sc", "1a", 0.1776, 0.3567, 0.8835], ["Sc", "1a", 0.2123, 0.1602, 0.5556], ["Sc", "1a", 0.3159, 0.971, 0.2177], ["Sc", "1a", 0.4994, 0.4954, 0.4864], ["Sc", "1a", 0.5347, 0.2833, 0.176], ["Sc", "1a", 0.6789, 0.8613, 0.3817], ["Sc", "1a", 0.7099, 0.6495, 0.0634], ["Sc", "1a", 0.8231, 0.4649, 0.7112], ["Sc", "1a", 0.8914, 0.1789, 0.3511], ["Nb", "1a", 0.0995, 0.5815, 0.2858], ["Nb", "1a", 0.3928, 0.6759, 0.8419], ["Nb", "1a", 0.6062, 0.0791, 0.7762], ["O", "1a", 0.0194, 0.2416, 0.7842], ["O", "1a", 0.0208, 0.3498, 0.4033], ["O", "1a", 0.0982, 0.1642, 0.1095], ["O", "1a", 0.1123, 0.9897, 0.4583], ["O", "1a", 0.1904, 0.8041, 0.1544], ["O", "1a", 0.2032, 0.8935, 0.7818], ["O", "1a", 0.2502, 0.5063, 0.0333], ["O", "1a", 0.2794, 0.5882, 0.6887], ["O", "1a", 0.3298, 0.4332, 0.3643], ["O", "1a", 0.3787, 0.2137, 0.6912], ["O", "1a", 0.4371, 0.0641, 0.3713], ["O", "1a", 0.4749, 0.1511, 0.0073], ["O", "1a", 0.52, 0.7443, 0.285], ["O", "1a", 0.5157, 0.8382, 0.8952], ["O", "1a", 0.588, 0.6626, 0.6169], ["O", "1a", 0.6056, 0.4887, 0.9466], ["O", "1a", 0.6918, 0.3027, 0.6441], ["O", "1a", 0.6911, 0.4024, 0.2686], ["O", "1a", 0.742, 0.9841, 0.5552], ["O", "1a", 0.7774, 0.0793, 0.1919], ["O", "1a", 0.8303, 0.9384, 0.8685], ["O", "1a", 0.8809, 0.7072, 0.1903], ["O", "1a", 0.9333, 0.5636, 0.8676], ["O", "1a", 0.9698, 0.6586, 0.5079]], "relaxed_in": "r²SCAN", "starting_structure": "a calculated one from the Materials Project"}, "values": {"host_band_gap_eV": 5.81, "stable_charges": [2, 1, 0, -1], "transition_levels": [{"charges": "+2/+1", "above_valence_band_eV": 1.46, "below_conduction_band_eV": 4.36}, {"charges": "+1/0", "above_valence_band_eV": 1.66, "below_conduction_band_eV": 4.15}, {"charges": "0/-1", "above_valence_band_eV": 1.78, "below_conduction_band_eV": 4.04}]}, "ground_state": {"method": "r²SCAN", "program": "our DFT code", "energy_above_hull_meV_per_atom": 8, "magnetic_order": "none"}, "notes_on_the_results": {"notes": ["Charges from +3 to −1 were calculated, in a supercell of 114 atoms whose images lie 9.3 Å apart. There, at one mean-value k-point, away from Γ, VASP relaxed 17 defect structures with PBEsol, and then, with r²SCAN, the best at each charge that the defect held. A relaxation stops, often at its first step in the second functional, once it is predicted to gain under 4 meV more in the first or 8 meV in the second, and that gain is counted. One that runs out of steps may have up to 50 meV left. The size correction (after Kumagai and Oba) uses a static permittivity of 25 to 35 by axis. Of three sites it is on the one that is lowest at a charge of −1, by 0.06 and 0.10 eV in PBEsol. Its other charges were started only there, and on another site its levels may differ. Of the eleven sites that Sc has, only three were calculated.", "As the Fermi level rises through the gap, the defect's charge goes from +2 to +1, then 0, then −1. (+2/+1) lies 1.46 eV above the valence-band top and 4.36 eV below the conduction-band bottom. (+1/0) lies 1.66 eV above the valence-band top and 4.15 eV below the conduction-band bottom. (0/−1) lies 1.78 eV above the valence-band top and 4.04 eV below the conduction-band bottom.", "Counting from the valence-band top, the study from r²SCAN's energies, in HSE06's gap of 4.8 eV, has (+2/+1) at 0.79 eV; (+1/0) at 0.80 eV; (0/−1) at 0.93 eV. That puts (+2/+1) 4.01 eV, (+1/0) 4.00 eV and (0/−1) 3.87 eV below HSE06's conduction-band bottom. That study's energy at a charge of 0 isn't plain r²SCAN's, whose self-interaction tends to spread a carrier. The trapped hole's energy is taken from its orbital, as calculated in the same structure without that carrier.", "At a charge of −1, it has 6 O at 1.99 to 2.32 Å, where Sc had 6 O at 2.02 to 2.28 Å. At a charge of 0, with one unpaired electron and 74% of the atoms' spin on one O, it has 6 O at 1.99 to 2.27 Å, where Sc had 6 O at 2.02 to 2.28 Å. At a charge of +1, it has 6 O at 1.92 to 2.36 Å, where Sc had 7 O at 2.02 to 2.51 Å (of which 1 O is now 2.56 Å away), and lies 0.3 Å off the site, and one O atom has moved 0.9 Å off its site, and two O have formed a bond of 1.49 Å. At a charge of +2, with one unpaired electron and 84% of the atoms' spin on two O, it has 6 O at 1.95 to 2.30 Å, where Sc had 6 O at 2.02 to 2.28 Å (of which 1 O is now 2.76 Å away), and lies 0.4 Å off the site, and one O atom has moved 1.1 Å off its site, and two O have formed a bond of 1.38 Å.", "At a charge of +2, DD-RSH-CAM leaves a force of 2.7 eV/Å, net of any in the perfect cell, on an atom, so that state might gain up to some tenths of an eV by relaxing. With self-interaction taken out, the study in r²SCAN traps a hole 0.93 eV from the valence-band top, at a charge of 0. Methods can differ by half an eV or more on such a carrier, even on one structure.", "The charges +1 and 0 are stable by 0.10 eV at most, which is within this method's error, so they may not all be stable."]}, "run_times": {"this_property": ["Our DFT code, r²SCAN DFPT permittivity and Born charges with their ground state (38 atoms, 3×3×3 k-mesh, further k-points of its own for the field's response): 56 s on 16 vCPUs (AMD EPYC).", "Our DFT code, RPA@r²SCAN dielectric matrix at one q-point with its ground state (38 atoms, 1 k-point, 1,801 empty bands, 150 eV screening cutoff): 32 s on 16 vCPUs (AMD EPYC).", "Our DFT code, DD-RSH-CAM single point (38 atoms, 12 k-points): 4.1 min on 16 vCPUs (AMD EPYC).", "Our DFT code, DD-RSH-CAM's screened stand-in single point with band energies (38 atoms, 12 k-points, bands at 3 k-points): 6.5 min on 16 vCPUs (Intel Xeon).", "Our DFT code, r²SCAN single point (38 atoms, 3×3×3 k-mesh): 71 s on 4 vCPUs (AMD EPYC).", "Our DFT code, HSE06 single point with band energies (38 atoms, 12 k-points, bands at 3 k-points): 5.1 min on 16 vCPUs (Intel Xeon).", "Our DFT code, r²SCAN single point with band energies (38 atoms, 60 k-points, bands at 4 k-points): 29 s on 16 vCPUs (AMD EPYC).", "Our DFT code, r²SCAN DFPT Γ-point phonons, permittivity and Born charges with their ground state (38 atoms, 3×3×3 k-mesh, further k-points of its own for the field's response): 4.9 min on 16 vCPUs (AMD EPYC).", "pydefect, finite-size charge corrections, 31 runs: 2 to 5 s each on 4 vCPUs, summing to 91 s.", "Its runs, timed or not, include those on the perfect crystal, and the semilocal search for the defect's structures."]}}